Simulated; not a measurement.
{"formula": "TiCu2P2", "space_group": "P-3m1", "property": "Bader charges", "method": {"name": "r²SCAN, with Bader's analysis of the density", "program": "our DFT code", "known_error": "In our tests on over 100 crystals, our DFT code's and VASP's mean charges of an element differed by 0.01 e in the median, and by about 0.3 e at most, in perchlorates, where our DFT code's match a calculation with all the electrons."}, "notes": ["A Bader charge is not an oxidation state: in a salt it's usually smaller, and in an alloy it also counts how the atoms share the space.", "Our own script averages the atoms' charges, and gives any maximum of the density on a bond between two like atoms of a non-metal or metalloid to those atoms.", "Electrons between the atoms, as in an electride, count as an atom's unless the density has a maximum there."], "values": {"mean_charges_e": {"Ti": 1.57, "Cu": 0.3, "P": -1.08}, "mean_basin_volumes_Å3": {"Ti": 9.9, "Cu": 11.8, "P": 18.9}}, "structure": {"cell": {"a": 3.703, "c": 6}, "sites": [["Ti", "1a", 0, 0, 0], ["Cu", "2d", "1/3", "2/3", 0.3656], ["P", "2d", "1/3", "2/3", 0.7627]], "relaxed_in": "r²SCAN", "starting_structure": "a calculated one, made by putting other elements into a structure from the Materials Project or the Crystallography Open Database and relaxing it with the learned potential PET-OMat"}, "ground_state": {"method": "r²SCAN", "program": "our DFT code", "energy_above_hull_meV_per_atom": 0, "magnetic_order": "none"}, "run_times": {"this_property": ["Our DFT code, r²SCAN single point with Bader charges (5 atoms, 1,521 k-points): 15 s on 4 vCPUs (AMD EPYC)."]}}